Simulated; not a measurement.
{"step": "Rh(CH2CHCH2)2* → Rh(CH2CHCH2)(CH2CHCH)* + H*", "face": "RhAl(110)", "about": "Part of a network of reactions for the thermal atomic layer deposition of RhAl on itself. The slab was cut from the crystal at rev-vdW-DF2's lattice (a = 2.990 Å), and is 6.4 Å thick, with its lowest 50% of atoms held and Al and Rh outermost. In rev-vdW-DF2 it had the lowest surface energy of 8 endings of 5 low-index faces that aren't polar, each in its smallest cell, at chemical potentials midway between those of the film's equilibria with its two neighbouring solids. In rev-vdW-DF2's tests of this slab with Cl, CO and an adatom, a finer k-mesh than the energies' moved an energy of adsorption by up to 0.04 eV (2.3%), a wider cell (where the site was the same) by 0.009 eV (0.5%), and more held layers by 0.06 eV (3.7%), where the percentages are of those energies' mean size.", "method": "Plane-wave PAW DFT in our DFT code. rev-vdW-DF2 made the structures and vibrations, from starts that learned potentials proposed, and r²SCAN+rVV10, optB88-vdW and RPBE are single points on those structures. optB88-vdW is close kin to rev-vdW-DF2, so their agreement shows little, and RPBE has no dispersion, so it binds large fragments too weakly. A star marks what is adsorbed. Each fragment is alone in its cell on a clean face, where a film that grows is crowded and rough. Energies are electronic, with no zero-point energy unless they say so. The slab is Al32Rh32, with its lowest 32 atoms held, in a cell of 1.01 nm² by 25 Å, with a dipole correction. Its k-mesh is 2×2 shifted for structures and 3×3 for energies, which are extrapolated from a Gaussian smearing of 0.2 eV. Each energy had a search for lower electronic states. rev-vdW-DF2's also tested for a magnet, and the other methods have spin only where it found one. Wavenumbers are with the slab held still, so by the reduced mass the stretch of a bond to one of its atoms is too low, by up to about half where that atom is much the lighter. Reactants and products are each at their lowest found, and apart, from runs that aren't among those timed here. Atoms count as bonded within 1.22 times the sum of their covalent radii plus 0.1 Å, and hollows of different stacking aren't told apart.", "search": "The learned potential PET-MAD began 18 scans and 40 guesses with the bonds half made, and refined the lowest, which it also tried at 24 other places. Another learned potential climbed from 32 copies of the lowest tops. DFT tried 2 of the lowest paths, and a lower one may exist. Moves between sites and conformers are taken to be faster than the step. One calculator jumped between all these structures, which is the likely cause of any warning on its trajectory's energy.", "known_errors": ["Against 15 barriers of small molecules on Ru, Rh, Ir and NiAl, derived from measurements (three are those of functionals that match molecular beams, one of them RPBE), the mean absolute error was 0.41 eV (46% of the mean size) in rev-vdW-DF2, 0.50 (55%) in r²SCAN+rVV10, 0.35 (39%) in optB88-vdW and 0.16 (18%) in RPBE. On average rev-vdW-DF2 put the 7 from the gas 0.56 eV (77%) too low, the 5 splittings on the surface 0.29 eV (31%) too low and the 3 recombinations 0.28 eV (22%) too high. In rev-vdW-DF2, 29 differences between them of over 0.2 eV (0.87 on average) were 58% off, and 86% had the right sign. So rev-vdW-DF2 missed our pass mark (0.2 eV and 25%, with differences under 50% off and 85% right in sign). RPBE met it. Trends between faces are barely tested. No measured case had a halogen, a precursor or a large ligand, or was on Mo or a silicide.", "In all 26 whole reactions that were checked against tabulated enthalpies (of metal halides, carbonyls and RuO₄), all four methods put the way from the gaseous precursor to the film too far uphill, by a mean 1.6 to 1.9 eV a molecule (47% to 57% of the mean size). Their spread doesn't show this error, and how it's shared among the steps is unknown.", "A random 162 steps were searched again on PET-MAD alone, about three times as hard and from another seed. In rev-vdW-DF2 its top was over 0.1 eV lower (about 14% of a typical barrier) in 24, and that much higher in 11. Only 10 of the lower ones were converged saddles that lead to the products, and those were at most 0.5 eV lower.", "As a test of the program alone, VASP made r²SCAN+rVV10 single points on the same structures for 1099 steps of smaller fragments without spin. Its barriers differed from our DFT code's by a mean 0.004 eV (0.6% of their mean size), and by at most 0.03."], "outcome": "The top is a saddle that was converged on DFT's forces, with a negative curvature along its mode. DFT relaxations from its two sides gave the structures before and after it. Those could stop at 0.05 eV/Å, so either may be a shelf and no true minimum.", "top_above_the_reactants_eV": {"rev-vdW-DF2": 0.44, "r²SCAN+rVV10": 0.44, "optB88-vdW": 0.46, "RPBE": 0.36, "range": "0.10 eV, 24% of their mean size (0.02 eV without RPBE)"}, "reaction_energy_eV": {"rev-vdW-DF2": -0.48, "r²SCAN+rVV10": -0.5, "optB88-vdW": -0.47, "RPBE": -0.55, "range": "0.08 eV, 16% of their mean size (0.03 eV without RPBE)", "signs": "agree"}, "rates": {"about": "By transition-state theory, at kT/h over the highest in free energy of the top and the two sides, with no tunnelling, diffusion or count of equivalent paths. Where two fragments meet, a constant is per site, and is to be multiplied by both coverages. The adsorbate's atoms vibrate harmonically on a rigid slab, with imaginary modes and those under 50 cm⁻¹ raised to that, which understates the entropy of what is loosely bound.", "°C": [200, 300, 400], "forward": {"rev-vdW-DF2_zero_point_change_to_the_top_eV": -0.1, "rev-vdW-DF2_prefactor_over_the_top_at_300_°C_per_s": "1.0e+13", "log10_rate_constant_per_s": {"rev-vdW-DF2": [9.4, 10.1, 10.6], "r²SCAN+rVV10": [9.3, 10.0, 10.5], "optB88-vdW": [9.1, 9.8, 10.4], "RPBE": [10.1, 10.7, 11.1], "range": [1.0, 0.9, 0.7], "range_without_RPBE": [0.3, 0.3, 0.2]}}, "backward": {"rev-vdW-DF2_zero_point_change_to_the_top_eV": 0.0, "rev-vdW-DF2_prefactor_over_the_top_at_300_°C_per_s": "6.3e+12", "log10_rate_constant_per_s": {"rev-vdW-DF2": [3.0, 4.7, 6.0], "r²SCAN+rVV10": [2.7, 4.5, 5.8], "optB88-vdW": [2.7, 4.5, 5.8], "RPBE": [3.0, 4.7, 5.9], "range": [0.3, 0.2, 0.2], "range_without_RPBE": [0.3, 0.2, 0.2]}}}, "in_rev-vdW-DF2": {"apart": {"Rh(CH2CHCH2)2*": "Rh to 2 Al and 2 Rh; C to 1 Rh (×4)", "Rh(CH2CHCH2)(CH2CHCH)*": "Rh to 2 Al and 2 Rh; C to 1 Rh (×3)", "H*": "H to 1 Al and 2 Rh"}, "along_the_path": {"before": {"eV_against_the_top_on_the_structures_mesh": -0.17, "parting_C15–H17_Å": 1.17, "bonded": "Rh to 2 Al and 2 Rh; C to 1 Rh (×3); H to 1 Rh"}, "top": {"eV_against_the_top_on_the_structures_mesh": 0.0, "parting_C15–H17_Å": 1.56, "bonded": "Rh to 2 Al and 2 Rh; C to 1 Rh (×3); H to 1 Rh"}, "after": {"eV_against_the_top_on_the_structures_mesh": -0.66, "parting_C15–H17_Å": 2.61, "bonded": "Rh to 2 Al and 2 Rh; C to 1 Rh (×3); H to 1 Al and 2 Rh"}}, "at_the_top": {"bonds_to_the_slab_Å": {"Rh1–Al(s)": [2.39, 2.51], "Rh1–Rh(s)": [2.76, 2.95], "C10–Rh(s)": [2.23], "C13–Rh(s)": [2.31], "C15–Rh(s)": [2.21], "H17–Rh(s)": [1.66]}, "own_bonds_Å": {"Rh1–C2": 2.33, "Rh1–C5": 2.15, "C2–C5": 1.42, "Rh1–C7": 2.15, "C5–C7": 1.42, "C10–C13": 1.42, "Rh1–C15": 2.04, "C13–C15": 1.49}, "bader_charge_e": -1.09, "bader_charges_e": {"Rh1": -0.47, "C2": -0.15, "C5": -0.06, "C7": -0.11, "C10": -0.13, "C13": -0.11, "C15": -0.21}, "work_function_eV": {"clean": 5.05, "with_it": 4.09}, "d_band_centre_of_the_bonded_atoms_when_clean_eV": -1.61, "largest_move_of_a_slab_atom_Å": 0.19, "wavenumbers_cm-1": "749i 67 85 98 113 124 147 163 215 285 295 371 389 405 423 481 493 587 590 670 737 758 841 880 898 915 919 927 946 993 1002 1073 1181 1195 1195 1200 1344 1372 1439 1443 1477 1730 2910 2944 3013 3014 3018 3044 3095 3102 3114", "structure_Å": "Rh1 0.00 0.00 1.82; C2 2.01 -0.84 2.64; H3 2.45 0.11 2.96; H4 2.73 -1.55 2.23; C5 0.85 -1.34 3.27; H6 0.59 -2.40 3.13; C7 -0.05 -0.46 3.91; H8 0.31 0.46 4.37; H9 -0.98 -0.86 4.34; C10 -3.08 -1.53 2.16; H11 -2.14 -2.03 2.38; H12 -3.98 -2.03 2.54; C13 -3.09 -0.12 2.06; H14 -4.03 0.38 2.36; C15 -1.88 0.74 2.08; H16 -1.94 1.47 2.90; H17 -2.22 2.04 1.29; Al(s) -0.72 -1.28 -0.07; Al(s) 1.06 1.36 0.00; Rh(s) -1.59 1.29 -0.04; Rh(s) 1.90 -1.14 -0.13; Rh(s) -3.36 -1.11 -0.01"}}, "run_times": ["a search for a fragment's poses with the learned potential PET-MAD (81 atoms): 672 s on 16 vCPUs (Intel Xeon).", "a search for a step's saddles with the learned potential PET-MAD (81 atoms): 389 s on 16 vCPUs (Intel Xeon).", "rev-vdW-DF2 search for a saddle and its ends in our DFT code, with the learned potential PET-MAD choosing the steps (81 atoms): 590 s on 16 vCPUs (AMD EPYC).", "rev-vdW-DF2 relaxation of a slab in our DFT code (64 atoms): 21 s on 16 vCPUs (AMD EPYC).", "rev-vdW-DF2 single point on a slab in our DFT code, with a search for lower electronic states, 3 runs (64 to 81 atoms): 12 to 314 s each on 16 vCPUs (AMD EPYC, Intel Xeon).", "r²SCAN+rVV10 single point on a slab in our DFT code, with a search for lower electronic states, 2 runs (64 to 81 atoms): 72 to 228 s each on 16 vCPUs (AMD EPYC, Intel Xeon).", "optB88-vdW single point on a slab in our DFT code, with a search for lower electronic states, 2 runs (64 to 81 atoms): 21 to 64 s each on 16 vCPUs (AMD EPYC, Intel Xeon).", "RPBE single point on a slab in our DFT code, with a search for lower electronic states, 2 runs (64 to 81 atoms): 18 to 61 s each on 16 vCPUs (AMD EPYC, Intel Xeon).", "searches for saddles and their ends with a learned potential, and not DFT (81 atoms): 16 s on one shared H100.", "rev-vdW-DF2 force constants of an adsorbate by finite differences in our DFT code, 3 runs (81 atoms): 341 to 487 s each on 16 vCPUs (AMD EPYC, Intel Xeon)."]}